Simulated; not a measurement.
{"material": "amorphous SiO₂/largely crystalline HfO₂ with an oxide layer of 50% Ga and 50% Tc", "family": "dipole layers between amorphous silica and largely crystalline hafnia", "design": {"dopant": "Ga", "codopant": "Tc", "share": 50}, "added_cations_1e14_per_cm2": {"Ga": 3.63, "Tc": 3.63}, "method": "Learned potentials made this structure. NEP89 quenched the two films, and PET-MAD relaxed them, and then, with every mass set to 25 u, melted the middle of the stack at 5000 K, held it at 3200 K for 4.5 ps, cooled it to 1400 K in 9 ps and then to 100 K, and relaxed it. r²SCAN at 500 eV (PAW, Γ point, dipole correction) then relaxed it for up to 12 steps, towards 0.12 eV/Å. Atoms tagged 0 stayed where the potentials put them, and those tagged 2 moved as one body. The undoped stacks' and crystalline oxides' values were calculated beforehand in the DFT code, with the same PAW files. A threshold shift is the vacuum step of a blank, which is the same stack with a layer of HfO₂, less this stack's. In trials with Tc alone, no chain of bonds joined the silica to the hafnia in 8 of 11 cells. The shift of such a cell is that of two separate faces with the oxide between them, and not of a bonded gate stack.", "check_against_measurements": "This method missed its check: for six elements, differences between mean shifts were 0.32 V off, where 0.25 was allowed and predicting no change gives 0.44. That supports a large change's direction, and not its size. The other quantities are unchecked. No measured shift was compared for Ga. No measured shift was compared for Tc.", "limits": "There is no silicon channel, gate metal or fixed charge, and the layer was put at the interface by hand. The potentials have no explicit long-range electrostatics. PET-MAD's energies favour large dipoles more than r²SCAN's do, so it probably exaggerates differences between layers. The slab's free faces can set its gap. The melt's height is fixed by an assumed volume for each oxide, which the added thickness mostly repeats.", "note": "This is one small glass. Its step scatters from glass to glass by 0.6 to 1.2 V, depending on the layer, so only the mean of many is a prediction. A state's shares are as the DFT code divides it among the atoms, and another division would give other shares.", "zero_of_the_shifts": "The blank only adds HfO₂ to HfO₂, which should shift nothing, yet its vacuum step lies 0.26 ± 0.05 V from that of the stack with no layer, for an unknown cause. So the zero of these shifts is unsure by about that much, and those from the blank were mostly more negative than the measured ones. This layer's mean shift is negative from the blank and positive from the stack with no layer, so the calculation doesn't show which way it moves a threshold.", "threshold_shift_of_all_cells_V": {"mean": -0.066, "standard_error": 0.079, "cells": 108, "mean_from_the_stack_with_no_layer": 0.228}, "r2SCAN": {"vacuum_step_hafnia_less_silica_eV": -0.283, "slab_gap_eV": 0.245, "highest_filled_state_shares": {"O": 0.94, "Si": 0.0, "Hf": 0.04, "Tc": 0.01, "Ga": 0.01}, "lowest_empty_state_shares": {"O": 0.48, "Si": 0.01, "Hf": 0.01, "Tc": 0.49, "Ga": 0.01}, "threshold_shift_V": -0.682, "largest_force_left_eV_per_angstrom": 0.075, "dopants": {"Ga": {"effective_coordination_number": 3.77, "oxygen_bond_angstrom": 1.855, "share_of_its_oxygens_on_Si": 0.25, "share_of_its_oxygens_on_Hf": 0.62}, "Tc": {"effective_coordination_number": 4.03, "oxygen_bond_angstrom": 1.743, "share_of_its_oxygens_on_Si": 0.24, "share_of_its_oxygens_on_Hf": 0.29}}, "Si_O_Si_bridges": 43, "oxygens_on_one_Si": 10, "O_O_bonds": 0}, "HSE06_on_that_structure": {"vacuum_step_hafnia_less_silica_eV": -0.183, "slab_gap_eV": 0.911}, "structure_from_the_learned_potentials": {"cell_angstrom": [10.5, 10.5, 30.0], "elements": "O Si Si Si O O O Si O O O O O O O Si O O Si Si O O Si O O Si O O Si O Si O Si O Si O O O Si O O O O O Si Si O O O Si O O O O Si O O Si O O O O O Si O Si O Si Si Si O O O O Hf O O O Hf Hf O Hf O Hf Hf O O Hf O O O O Hf O O O O Hf Hf O O O Hf O O Hf O O O O Hf O Hf Hf O O Hf Hf Hf O O O O O O O O O Hf O O Hf Hf Hf Hf O O O O Hf O O O O O O Tc O O Tc O Tc O O Ga O O O O O O O O Ga O O O Tc O Ga O Ga", "tags": "0001010110010101001110110111000101111000000100001001010101111010110001011212121111122222121211121222222211212221121212112122121111212212112221111111111111111111111111111111", "positions_angstrom": [[7.743, 0.365, 5.367], [9.655, 6.299, 7.986], [7.18, 1.645, 6.242], [9.252, 5.649, 10.884], [1.966, 5.513, 5.569], [2.447, 3.355, 9.469], [10.245, 7.582, 7.2], [2.532, 9.59, 10.104], [2.594, 0.707, 10.378], [6.762, 8.245, 5.172], [7.498, 1.3, 7.82], [1.436, 8.835, 11.048], [8.402, 5.485, 7.335], [9.24, 0.6, 14.501], [0.429, 5.288, 7.907], [9.314, 0.406, 12.891], [3.124, 0.401, 6.593], [3.268, 7.054, 7.331], [1.072, 9.121, 12.644], [0.144, 5.289, 13.285], [9.256, 6.547, 9.539], [9.973, 4.476, 5.615], [4.797, 7.607, 10.75], [8.256, 0.513, 17.1], [5.882, 6.712, 7.16], [7.728, 5.794, 13.419], [6.294, 8.182, 11.165], [7.283, 10.228, 9.928], [1.796, 0.036, 7.463], [5.55, 1.588, 6.042], [4.544, 6.226, 7.918], [4.14, 6.874, 12.014], [3.195, 3.532, 8.01], [8.302, 9.72, 12.32], [9.856, 2.95, 11.602], [8.871, 1.764, 12.113], [0.088, 5.946, 11.776], [1.057, 1.199, 8.358], [6.973, 10.341, 8.369], [4.412, 6.795, 5.033], [4.245, 4.676, 7.535], [9.366, 8.758, 5.181], [4.045, 2.17, 8.118], [9.158, 4.044, 10.611], [7.913, 9.271, 5.761], [8.308, 4.665, 5.938], [7.144, 5.593, 5.134], [2.264, 9.379, 8.509], [6.428, 6.711, 13.881], [2.872, 6.86, 5.753], [5.365, 10.351, 8.011], [4.785, 6.567, 9.488], [7.734, 9.245, 7.41], [3.994, 8.966, 10.393], [6.051, 6.814, 5.548], [0.527, 2.262, 10.766], [7.751, 3.126, 5.912], [6.983, 9.624, 11.39], [9.253, 5.998, 14.035], [6.86, 0.416, 14.919], [7.935, 5.937, 11.825], [1.903, 3.441, 6.998], [10.345, 3.721, 12.956], [0.908, 4.65, 6.475], [0.068, 8.157, 13.434], [8.352, 10.371, 15.655], [0.64, 10.018, 6.492], [0.274, 8.526, 6.001], [4.538, 0.976, 7.16], [1.682, 1.908, 9.729], [1.712, 7.989, 5.363], [5.916, 0.103, 12.243], [0.693, 5.972, 19.24], [2.196, 5.821, 23.146], [9.846, 2.31, 20.833], [10.169, 2.326, 22.939], [5.826, 4.005, 21.247], [2.197, 9.322, 23.149], [7.716, 0.431, 19.066], [7.501, 7.737, 19.463], [8.206, 2.379, 19.468], [9.91, 5.829, 20.83], [2.497, 9.123, 13.413], [3.662, 9.32, 24.546], [6.327, 0.577, 23.444], [7.442, 2.328, 23.147], [4.914, 5.826, 22.962], [6.327, 7.575, 23.445], [8.899, 0.447, 20.79], [4.957, 0.574, 24.919], [3.477, 0.514, 21.371], [7.773, 4.077, 24.963], [10.131, 9.279, 20.75], [8.728, 4.103, 21.172], [10.119, 4.004, 18.122], [7.439, 9.327, 23.149], [0.825, 7.381, 16.253], [3.662, 2.32, 24.546], [8.919, 2.325, 24.527], [10.211, 7.576, 24.894], [7.771, 0.578, 24.962], [10.168, 5.824, 22.939], [3.661, 5.82, 24.544], [4.914, 9.326, 22.963], [0.948, 7.508, 21.302], [1.783, 4.017, 19.24], [2.514, 7.57, 24.963], [6.412, 9.481, 19.523], [2.514, 4.07, 24.962], [4.958, 7.572, 24.919], [1.082, 0.57, 23.427], [8.936, 7.622, 21.071], [2.106, 7.4, 19.5], [1.082, 4.07, 23.424], [0.763, 4.076, 21.209], [2.514, 0.57, 24.967], [7.256, 4.139, 19.723], [8.919, 5.824, 24.527], [4.715, 5.938, 20.892], [3.322, 2.68, 19.943], [10.213, 4.072, 24.895], [6.166, 7.474, 21.2], [10.21, 0.575, 24.895], [4.958, 4.074, 24.92], [5.604, 5.461, 19.175], [4.915, 2.327, 22.963], [8.897, 9.146, 19.037], [0.814, 0.564, 21.346], [2.228, 0.702, 19.777], [3.728, 7.796, 20.629], [2.197, 2.319, 23.148], [4.839, 9.562, 20.757], [1.082, 7.571, 23.424], [8.918, 9.325, 24.527], [2.199, 6.034, 16.125], [7.441, 5.826, 23.148], [0.761, 2.174, 19.383], [8.321, 5.81, 19.407], [7.772, 7.575, 24.961], [6.327, 4.076, 23.445], [10.167, 9.325, 22.939], [4.654, 2.468, 16.43], [3.902, 10.181, 19.059], [9.305, 3.56, 15.562], [3.314, 6.992, 17.726], [2.698, 1.327, 17.704], [5.398, 0.06, 14.001], [6.037, 0.797, 21.288], [7.057, 4.436, 14.066], [5.37, 5.259, 14.583], [5.33, 5.144, 16.32], [8.941, 4.423, 16.953], [3.834, 6.592, 14.897], [4.398, 4.27, 13.682], [5.102, 6.521, 17.707], [5.04, 8.889, 14.126], [0.355, 0.086, 12.568], [2.174, 4.486, 17.323], [5.783, 1.457, 18.559], [8.973, 6.093, 16.577], [6.55, 7.517, 17.715], [7.348, 3.977, 17.552], [8.581, 8.795, 15.56], [4.642, 2.093, 21.116], [4.198, 1.199, 14.046], [1.267, 9.302, 19.433], [4.737, 10.342, 16.339], [4.427, 1.132, 17.429], [2.978, 5.442, 20.136], [9.951, 7.69, 15.124], [1.352, 5.504, 14.28], [3.604, 7.731, 13.494]]}, "structure_after_r2SCAN": {"cell_angstrom": [10.5, 10.5, 30.0], "elements": "O Si Si Si O O O Si O O O O O O O Si O O Si Si O O Si O O Si O O Si O Si O Si O Si O O O Si O O O O O Si Si O O O Si O O O O Si O O Si O O O O O Si O Si O Si Si Si O O O O Hf O O O Hf Hf O Hf O Hf Hf O O Hf O O O O Hf O O O O Hf Hf O O O Hf O O Hf O O O O Hf O Hf Hf O O Hf Hf Hf O O O O O O O O O Hf O O Hf Hf Hf Hf O O O O Hf O O O O O O Tc O O Tc O Tc O O Ga O O O O O O O O Ga O O O Tc O Ga O Ga", "tags": "0001010110010101001110110111000101111000000100001001010101111010110001011212121111122222121211121222222211212221121212112122121111212212112221111111111111111111111111111111", "positions_angstrom": [[7.743, 0.365, 5.367], [9.655, 6.299, 7.986], [7.18, 1.645, 6.242], [9.159, 5.638, 10.797], [1.966, 5.513, 5.569], [2.452, 3.342, 9.47], [10.245, 7.582, 7.2], [2.454, 9.57, 10.119], [2.554, 0.686, 10.395], [6.762, 8.245, 5.172], [7.498, 1.3, 7.82], [1.308, 8.84, 11.024], [8.402, 5.485, 7.335], [9.088, 0.658, 14.462], [0.429, 5.288, 7.907], [9.219, 0.425, 12.864], [3.124, 0.401, 6.593], [3.268, 7.054, 7.331], [0.909, 9.065, 12.626], [0.059, 5.298, 13.159], [9.196, 6.584, 9.498], [9.973, 4.476, 5.615], [4.761, 7.572, 10.741], [8.015, 0.542, 17.0], [5.882, 6.712, 7.16], [7.616, 5.778, 13.278], [6.231, 8.185, 11.16], [7.252, 10.217, 9.928], [1.796, 0.036, 7.463], [5.55, 1.588, 6.042], [4.544, 6.226, 7.918], [4.132, 6.746, 11.97], [3.195, 3.532, 8.01], [8.215, 9.731, 12.314], [9.801, 2.941, 11.522], [8.811, 1.765, 12.036], [-0.005, 5.958, 11.664], [1.057, 1.199, 8.358], [6.973, 10.341, 8.369], [4.412, 6.795, 5.033], [4.245, 4.676, 7.535], [9.366, 8.758, 5.181], [4.045, 2.17, 8.118], [9.097, 4.031, 10.524], [7.913, 9.271, 5.761], [8.308, 4.665, 5.938], [7.144, 5.593, 5.134], [2.264, 9.379, 8.509], [6.382, 6.671, 13.875], [2.872, 6.86, 5.753], [5.365, 10.351, 8.011], [4.787, 6.558, 9.476], [7.734, 9.245, 7.41], [3.885, 8.902, 10.469], [6.051, 6.814, 5.548], [0.486, 2.251, 10.719], [7.751, 3.126, 5.912], [6.9, 9.638, 11.387], [9.133, 5.908, 13.888], [6.701, 0.442, 14.798], [7.815, 5.93, 11.689], [1.903, 3.441, 6.998], [10.312, 3.721, 12.853], [0.908, 4.65, 6.475], [-0.12, 8.114, 13.398], [8.187, 10.394, 15.578], [0.64, 10.018, 6.492], [0.274, 8.526, 6.001], [4.538, 0.976, 7.16], [1.676, 1.901, 9.727], [1.712, 7.989, 5.363], [5.818, 0.102, 12.21], [0.492, 5.943, 18.975], [1.989, 5.79, 22.876], [9.632, 2.279, 20.584], [9.962, 2.295, 22.67], [5.593, 3.977, 20.977], [1.99, 9.291, 22.879], [7.408, 0.398, 18.966], [7.294, 7.681, 19.242], [7.964, 2.355, 19.255], [9.714, 5.8, 20.572], [2.329, 9.001, 13.412], [3.456, 9.289, 24.277], [6.12, 0.546, 23.175], [7.236, 2.297, 22.877], [4.708, 5.795, 22.693], [6.12, 7.544, 23.175], [8.663, 0.424, 20.608], [4.751, 0.543, 24.649], [3.265, 0.483, 21.073], [7.566, 4.046, 24.694], [9.902, 9.259, 20.505], [8.524, 4.086, 20.94], [9.913, 3.969, 17.901], [7.233, 9.296, 22.88], [0.669, 7.32, 16.186], [3.456, 2.289, 24.277], [8.713, 2.294, 24.258], [10.005, 7.545, 24.624], [7.564, 0.547, 24.692], [9.961, 5.794, 22.67], [3.455, 5.789, 24.275], [4.708, 9.295, 22.694], [0.742, 7.482, 21.018], [1.587, 3.974, 19.017], [2.308, 7.539, 24.693], [6.128, 9.372, 19.223], [2.308, 4.04, 24.693], [4.751, 7.541, 24.65], [0.876, 0.54, 23.158], [8.718, 7.583, 20.819], [1.868, 7.381, 19.258], [0.876, 4.039, 23.155], [0.561, 4.047, 20.925], [2.307, 0.539, 24.698], [7.064, 4.12, 19.52], [8.713, 5.793, 24.257], [4.496, 5.919, 20.65], [3.126, 2.635, 19.626], [10.006, 4.041, 24.626], [5.951, 7.442, 20.947], [10.003, 0.544, 24.625], [4.751, 4.043, 24.651], [5.449, 5.496, 18.944], [4.709, 2.296, 22.694], [8.633, 9.148, 18.84], [0.598, 0.53, 21.066], [1.98, 0.648, 19.495], [3.504, 7.768, 20.364], [1.99, 2.288, 22.879], [4.599, 9.512, 20.494], [0.875, 7.54, 23.155], [8.712, 9.294, 24.257], [2.053, 6.001, 15.973], [7.235, 5.795, 22.878], [0.546, 2.136, 19.126], [8.15, 5.771, 19.13], [7.566, 7.544, 24.692], [6.12, 4.045, 23.176], [9.961, 9.294, 22.67], [4.335, 2.38, 16.161], [3.654, 10.116, 18.745], [9.056, 3.551, 15.351], [3.198, 6.963, 17.443], [2.4, 1.208, 17.39], [5.214, 0.009, 13.966], [5.846, 0.774, 20.924], [6.836, 4.389, 13.776], [5.229, 5.17, 14.438], [5.243, 4.949, 16.129], [8.735, 4.413, 16.751], [3.837, 6.487, 14.73], [4.251, 4.055, 13.696], [4.974, 6.552, 17.493], [4.938, 8.816, 13.91], [0.259, 0.06, 12.591], [1.966, 4.439, 17.077], [5.505, 1.354, 18.233], [8.795, 6.09, 16.362], [6.45, 7.476, 17.387], [7.148, 3.945, 17.337], [8.418, 8.825, 15.449], [4.412, 2.057, 20.848], [4.035, 1.163, 13.815], [1.02, 9.27, 19.154], [4.484, 10.261, 15.965], [4.133, 1.032, 17.152], [2.78, 5.42, 19.854], [9.762, 7.664, 15.11], [1.312, 5.566, 14.081], [3.486, 7.672, 13.358]]}, "run_times": ["melt and quench of 2 cells with the learned potential PET-MAD, 64 runs (172 atoms): 3,094 to 6,171 s each on 4 vCPUs (AMD EPYC, Intel Xeon).", "r²SCAN relaxation, 128 runs (172 atoms): 133 to 1,219 s each on 16 vCPUs (AMD EPYC, Intel Xeon).", "HSE06 single point, 4 runs (172 atoms): 680 to 1,584 s each on 16 vCPUs (AMD EPYC, Intel Xeon)."]}